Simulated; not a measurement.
{"formula": "CoRuZnSn", "space_group": "F-43m", "property": "altermagnetism and spin splitting", "method": {"name": "r²SCAN", "program": "dft", "known_error": "Its classing of a given order agreed with a second analysis for all 137 antiferromagnets in our tests, so it is as sure as the calculated order and structure."}, "notes": ["In the calculated order, spins are opposed in half of the Co–Co pairs at 4.32 Å and in all at 6.12 Å. The real crystal's pattern can be another.", "The values leave out spin–orbit coupling.", "The remaining notes are on the crystal's structure and ground state.", "r²SCAN puts the magnetic metals Cr, Fe and Co too low in energy beside many of their compounds, so one that has been made can seem unstable, most of all where that element is among its competing phases."], "caution": "The crystal's structure or ground state is in some doubt; see the notes after the results.", "structure": {"cell": {"a": 6.116}, "sites": [["Co", "4a", 0, 0, 0], ["Ru", "4b", 0.5, 0.5, 0.5], ["Zn", "4c", 0.25, 0.25, 0.25], ["Sn", "4d", 0.75, 0.75, 0.75]], "relaxed_in": "r²SCAN", "starting_structure": "a calculated one from the Open Quantum Materials Database"}, "values": {"is_altermagnet": false, "largest_spin_moment_within_a_sphere_μB": 1.21}, "ground_state": {"method": "r²SCAN", "program": "dft", "energy_above_hull_meV_per_atom": 127, "magnetic_order": "antiferromagnetic"}, "notes_on_the_results": {"notes": ["It isn't an altermagnet, since a translation takes one spin's atoms to the other's, which makes the two spins' bands the same at every k-point. None of the orders that were searched is one.", "The remaining notes are on the crystal's structure and ground state.", "Only some starts reach its moments, and DFT often gives such a metal moments that the real one lacks, so this one's may not be real."]}}